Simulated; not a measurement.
{"formula": "NaMn5Br12", "space_group": "C2/m", "property": "band gap", "method": {"name": "HSE06, without phonons or spin–orbit coupling", "program": "dft", "known_error": "We have no test on such magnets, and in our tests on 44 magnetic insulators of 3d metals HSE06 missed the measured gap by 0.7 eV on average."}, "notes": ["HSE06 can hold up moments and open a false gap in a compound that is really a metal, as many with one d electron or a mixed valence are.", "The remaining notes are on the crystal's structure and ground state.", "r²SCAN+U+rVV10 can choose the wrong magnetic order, or give one to a crystal that really has none."], "caution": "The crystal's structure or ground state is in some doubt; see the notes after the results.", "structure": {"cell": {"a": 6.677, "b": 11.695, "c": 12.656, "beta": 80.54}, "sites": [["Na", "2a", 0, 0, 0], ["Mn", "2d", 0, 0.5, 0.5], ["Mn", "4g", 0, 0.3353, 0], ["Mn", "4h", 0, 0.1662, 0.5], ["Br", "4i", 0.1283, 0, 0.6221], ["Br", "4i", 0.3196, 0, 0.1243], ["Br", "8j", 0.1292, 0.3334, 0.6204], ["Br", "8j", 0.2262, 0.18, 0.8781]], "relaxed_in": "r²SCAN+U+rVV10 (U = 1.7 eV on Mn)", "starting_structure": "a calculated one from the Alexandria database"}, "values": {"band_gap_eV": 0.53, "gap_type": null, "least_direct_gap_eV": null, "sizes_of_the_largest_moments_within_atomic_spheres_μB": {"Mn": 4.56}}, "ground_state": {"method": "r²SCAN+U+rVV10", "program": "dft", "energy_above_hull_meV_per_atom": 23, "band_gap_eV": 0.2, "magnetic_order": "antiferromagnetic", "kind_of_order_is_decided_in_this_method": false}, "notes_on_the_results": {"notes": ["Whether the gap is direct is left open, since the calculated cell, of 36 atoms, is nearly 6 copies of a smaller one, whose bands it folds together.", "The remaining notes are on the crystal's structure and ground state.", "The magnetic order is undecided, since the lowest states are too close to rank with confidence.", "The gap depends on the order: in r²SCAN+U+rVV10 and on the same k-points, another state, with a net moment of 24.0 μB per formula unit, has no gap.", "In its magnetic order, a distortion strains the crystal by up to 1.2% and shifts atoms by up to 0.06 Å, which is averaged out in the structure that is given."]}, "run_times": {"this_property": ["HSE06 single point with band energies, 3 runs (36 atoms, 6 k-points, spin-polarised): from 2.2 min (bands at 9 k-points) to 3.0 min (bands at 7 k-points) on 32 vCPUs (Intel Xeon), summing to 8.1 min.", "PBEsol+U single point, 2 runs (36 atoms, 4 k-points, spin-polarised): 15 to 16 s each on 4 vCPUs (AMD EPYC).", "PBEsol+U search for the lowest filling of the orbitals (36 atoms, 4 k-points, spin-polarised, light settings): 2.0 min on 4 vCPUs (AMD EPYC).", "Together these used 4.5 vCPU-hours."]}}